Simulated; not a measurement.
{"formula": "CsRbPb2F6", "space_group": "Amm2", "property": "orbital make-up of the electronic states", "method": {"name": "r²SCAN, with Löwdin's projections of the states", "program": "our DFT code", "known_error": "In our tests on 61 crystals, our DFT code and VASP agreed within 0.05 eV on a centre and 1 point on a share nine times in ten, but another choice of orbitals often changes a share by 10 to 60% of itself, and typically moves a centre by 0.1 eV, or by 0.3 for an early metal's d and 0.7 for a metal's p."}, "notes": ["Our DFT code projects the states on free atoms' orbitals, made orthogonal by Löwdin's method, and our own script averages over energy, so counts and shares are approximate.", "A shell's centre is the mean energy of the middle 80% of its filled states, over all its element's atoms, and its marks are the means around their 10% and 90% points. Its count includes its share of the bonds, so a formally empty shell has one too.", "What a shell has below the lowest energy that is counted, as in the 2s bands of N, O and F, is left out, so its count can be short.", "Energies are from the valence-band top, and states are counted down to −12 eV, or −17 for Cs 5p, Rb 4p and Pb 6s. A shell may have gaps between its marks, so its centre is a mean and needn't be a level. Weight in a distant band can pull a mark far out, and the centre too.", "The shares of the highest filled and the lowest empty state are means over any states that are degenerate with them. Those within 0.3 eV can differ, since a flatter band nearby can outweigh that state.", "The rest of the states lies in shells that aren't named, such as most elements' outer s, or in no orbital, as between the atoms. Most metals' empty p shells aren't projected on, so their neighbours' counts and shares take in part of that weight.", "The empty d shell of Cs isn't projected on, so the other atoms' shares take in part of that weight.", "These states are calculated without spin–orbit coupling, which would split Cs 5p, Pb 6p and Rb 4p.", "The remaining notes are on the crystal's structure and ground state.", "Without spin–orbit coupling, the gap in r²SCAN of a halide of Tl or Pb is typically about 10% too narrow.", "With spin–orbit coupling a gap in r²SCAN is usually too narrow, so it needn't be nearer the real one than the gap without."], "caution": "The crystal's structure or ground state is in some doubt; see the notes after the results.", "values": {"filled_shells": {"Cs 5p": {"electrons_per_atom": 5.9, "centre_eV": -7.03, "lower_mark_eV": -7.2, "upper_mark_eV": -6.2}, "Rb 4p": {"electrons_per_atom": 6.0, "centre_eV": -9.51, "lower_mark_eV": -9.6, "upper_mark_eV": -9.4}, "Pb 6s": {"electrons_per_atom": 1.8, "centre_eV": -5.18, "lower_mark_eV": -7.6, "upper_mark_eV": -0.8}, "Pb 6p": {"electrons_per_atom": 0.8, "centre_eV": -3.68, "lower_mark_eV": -5.4, "upper_mark_eV": -1.4}, "F 2p": {"electrons_per_atom": 5.7, "centre_eV": -3.12, "lower_mark_eV": -4.6, "upper_mark_eV": -2.2}}, "shares_within_0.3_eV_of_the_valence_band_top_percent": {"F 2p": 52, "Pb 6s": 36, "Pb 6p": 10, "the rest": 1}, "shares_within_0.3_eV_of_the_conduction_band_bottom_percent": {"Pb 6p": 59, "F 2p": 9, "Pb 6s": 1, "the rest": 31}, "shares_of_the_highest_filled_state_percent": {"F 2p": 51, "Pb 6s": 37, "Pb 6p": 11, "the rest": 1}, "shares_of_the_lowest_empty_state_percent": {"Pb 6p": 58, "F 2p": 9, "the rest": 32}}, "structure": {"cell": {"a": 4.765, "b": 9.243, "c": 9.927}, "sites": [["Cs", "2a", 0, 0, 0], ["Rb", "2a", 0, 0, 0.436], ["Pb", "4e", 0.5, 0.24, 0.7311], ["F", "2b", 0.5, 0, 0.2087], ["F", "2b", 0.5, 0, 0.8261], ["F", "4d", 0, 0.2375, 0.2581], ["F", "4e", 0.5, 0.198, 0.4499]], "relaxed_in": "r²SCAN", "starting_structure": "a calculated one, made by putting other elements into a structure from the Materials Project or the Crystallography Open Database and relaxing it with the learned potential PET-OMat"}, "ground_state": {"method": "r²SCAN", "program": "our DFT code", "energy_above_hull_meV_per_atom": 16, "magnetic_order": "none"}, "notes_on_the_results": {"notes": ["The highest energy at which Cs 5p holds most of the states is −6.90 eV, with no empty range between that and the next filled states. The highest energy at which Rb 4p holds most of the states is −9.40 eV, and the next band begins 1.40 eV above that.", "The remaining notes are on the crystal's structure and ground state.", "The crystal's relaxation moved far from the starting structure."]}, "run_times": {"this_property": ["Our DFT code, r²SCAN single point with density of states (10 atoms, 96 k-points, 768-point k-mesh for the density of states): 42 s on 16 vCPUs (Intel Xeon)."]}}